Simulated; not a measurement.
{"formula": "Rb2KNaCl4", "space_group": "Imma", "property": "refractive index and optical absorption", "method": {"name": "r²SCAN+rVV10 by independent particles, moved to HSE06's gap, without excitons, local fields, phonons or spin–orbit coupling", "program": "dft", "known_error": "In our tests on 54 crystals with direct gaps over 1.2 eV, it missed the refractive index measured below the gap by 3% on average, while Abbe numbers were about a quarter too high, and absorption near the edge was often only half the measured."}, "notes": ["The onsets rest on HSE06's gap, which is too narrow in such halides, and leave out excitons, which lower a real edge and so take back part of that error. In our tests on five, that gap lay from 1.5 eV under the measured edge of absorption to 0.3 above it.", "The remaining notes are on the crystal's structure and ground state.", "The gap of a halide in r²SCAN+rVV10 is typically 25 to 35% too narrow, by our tests."], "values": {"refractive_index_at_long_wavelengths": 1.56, "electronic_permittivity": 2.43, "refractive_index_at_589_nm": 1.58, "birefringence_at_long_wavelengths": 0.001, "birefringence_at_589_nm": 0.002, "abbe_number": 50, "onset_of_direct_absorption_at_1_per_μm_eV": 6.3, "onset_above_band_gap_eV": 0.01, "onset_of_direct_absorption_at_10_per_μm_eV": 7.08, "direct_absorption_at_589_nm_per_μm": 0, "efficiency_of_an_ideal_solar_cell_0.5_μm_thick_by_direct_absorption_percent": 0.0}, "structure": {"cell": {"a": 8.783, "b": 8.863, "c": 12.458}, "sites": [["Rb", "4a", 0, 0, 0], ["Rb", "4c", 0.25, 0.25, 0.25], ["K", "4b", 0, 0, 0.5], ["Na", "4d", 0.25, 0.25, 0.75], ["Cl", "8h", 0, 0.026, 0.7457], ["Cl", "8i", 0.2408, 0.25, 0.5154]], "relaxed_in": "r²SCAN+rVV10", "starting_structure": "a calculated one from the Alexandria database"}, "ground_state": {"method": "r²SCAN+rVV10", "program": "dft", "energy_above_hull_meV_per_atom": 33, "magnetic_order": "none"}, "notes_on_the_results": {"notes": ["Every transition is moved up by 0.79 eV, which makes the least direct gap 6.28 eV, as in HSE06. That is also its band gap.", "The transition across r²SCAN+rVV10's least direct gap, at Γ, is allowed: its Kane energy 2|p|²/m is 6.13 eV, as a mean over polarisations (5.7 along a, 6.5 along b and 6.2 along c). That is summed over the 3 transitions within about 0.03 eV of the lowest.", "Up to 13 eV, the mean ε₂, smoothed by 0.1 eV, has peaks of 3.1 at 9.3 eV and 3.8 at 11.9 eV."]}, "run_times": {"this_property": ["HSE06 single point with band energies (16 atoms, 16 k-points, bands at 3 k-points): 19 s on 16 vCPUs (Intel Xeon).", "r²SCAN+rVV10 single point with independent-particle optics (16 atoms, 48 k-points, 149 bands, k·p interpolation between the k-points): 1.9 min on 4 vCPUs (Intel Xeon).", "r²SCAN+rVV10 single point with independent-particle optics (16 atoms, 48 k-points, 1 k-point for the optics, 47 empty bands): 56 s on 4 vCPUs (Intel Xeon).", "Together these used 16 vCPU-minutes."]}}